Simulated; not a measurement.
{"formula": "Bi2Se3", "space_group": "Pnma", "property": "relaxed structure and formation energy", "method": {"name": "r²SCAN+rVV10", "program": "dft", "known_error": "On layered crystals in our tests, it missed measured formation enthalpies by 0.08 eV per atom and volumes by 1.9% on average. Its competing phases and elements may have used one too. Put on one zero, their energies agreed within 0.13 meV per atom in nine of ten, but about one magnetic run in fifty ended in another state."}, "notes": ["The values with spin–orbit coupling rest on a further run, with no atom moved. All the others leave it out. In our tests on four compounds of Pb, formation energies lay 0.12 eV per atom below measured enthalpies on average without the coupling, and 0.03 below with it.", "The hull is built from a list of measured and predicted phases of these elements, in the same method. Most of those were relaxed by a learned potential and then loosely by DFT, which in a few left the potential's cell as it was.", "Without spin–orbit coupling, which lowers free atoms of Tl, Pb, Bi and Po, the cohesive energy is too high.", "A label such as Bi1 counts that element's sites, in the structure's order.", "The formation energy is relative to rhombohedral Bi and trigonal Se.", "A real form can lie above another if it is made at high pressure or temperature. DFT can also misrank two forms, as r²SCAN puts rutile above anatase, and hcp Co above bcc.", "Without spin–orbit coupling, the gap in r²SCAN+rVV10 of a compound of Pb, Bi or Po can be far wider than the real one, as it is in PbTe and Bi₂Te₃.", "With spin–orbit coupling a gap in r²SCAN+rVV10 is usually too narrow, so it needn't be nearer the real one than the gap without."], "caution": "Some of these results are doubtful; see the notes after them.", "structure": {"cell": {"a": 11.963, "b": 4.121, "c": 11.541}, "sites": [["Bi", "4c", 0.0147, 0.25, 0.171], ["Bi", "4c", 0.3449, 0.25, 0.9614], ["Se", "4c", 0.0534, 0.25, 0.633], ["Se", "4c", 0.2161, 0.25, 0.3027], ["Se", "4c", 0.3745, 0.25, 0.5531]], "relaxed_in": "r²SCAN+rVV10", "before_relaxation": {"source": "a measured one from the Crystallography Open Database", "space_group": "Pnma", "cell": {"a": 11.83, "b": 4.09, "c": 11.62}, "sites": [["Bi", "4c", 0.012, 0.25, 0.172], ["Bi", "4c", 0.343, 0.25, 0.966], ["Se", "4c", 0.067, 0.25, 0.624], ["Se", "4c", 0.213, 0.25, 0.307], ["Se", "4c", 0.37, 0.25, 0.556]]}}, "values": {"formation_energy_eV_per_atom": -0.427, "energy_above_hull_meV_per_atom": 11, "cohesive_energy_eV_per_atom": 3.07, "band_gap_eV": 1.27, "gap_is_direct": true, "least_direct_gap_eV": 1.27, "density_g_per_cm3": 7.65, "volume_Å3_per_atom": 28.45, "magnetic_order": "none", "formation_energy_with_spin_orbit_eV_per_atom": -0.326, "band_gap_with_spin_orbit_eV": 0.79, "least_direct_gap_with_spin_orbit_eV": 0.79, "dimensions_of_bonding": 2, "is_polar": false, "nearest_neighbours_Å": {"Bi–Se": 2.72}, "neighbours": {"Bi1": "6 Se at 2.80 to 3.17 Å [1 more Se at 3.59 Å]", "Bi2": "7 Se (5 at 2.72 to 3.11 and 2 at 3.50 Å)", "Se1": "5 Bi (1 at 2.72, 2 at 3.11 and 2 at 3.17 Å)", "Se2": "3 Bi at 2.85 Å", "Se3": "5 Bi (2 at 2.80, 1 at 3.08 and 2 at 3.50 Å)"}, "lowest_mixture_of_other_formulas": [{"formula": "BiSe2", "space_group": "C2/m", "share_of_atoms": 0.514, "formation_energy_eV_per_atom": -0.35, "structure_is_from": "the Materials Project"}, {"formula": "Bi8Se9", "space_group": "R-3m", "share_of_atoms": 0.486, "formation_energy_eV_per_atom": -0.383, "structure_is_from": "the Materials Project"}], "energy_above_that_mixture_meV_per_atom": -61}, "measured": ["Measured at an unlisted temperature: a = 11.830 Å, b = 4.090 Å and c = 11.620 Å (Kristallografiya 18, 173, 1973; COD 9013424). The relaxed volume is 1.2% larger. In the measured cell, the relaxed fractional coordinates put every atom within 0.20 Å of its measured place.", "Measured on Bi2Se3 (rhombohedral alpha, R-3m): band gap 0.35 eV.", "Measured on Bi2Se3 (phase not stated): band gap 0.3 eV (direct).", "Measured on Bi2Se3 (tetradymite, R-3m): band gap 0.27 eV (298 K).", "Measured on Bi2Se3 (trigonal layered, R-3m): band gap 0.2 eV (optical measurement).", "Measured on Bi2Se3 (R-3m): cohesive energy 2.62 eV per atom (heats of formation).", "Measured on Bi2Se3 (R-3m): density 7.51 g/cm³ (298 K).", "Measured on Bi2Se3 (R-3m): density 7.5 g/cm³.", "Measured on Bi2Se3 (R-3m): density 7.27 g/cm³ (solid at its melting point).", "Measured on Bi2Se3 (R-3m): formation enthalpy -140.2 kJ/mol.", "Measured on Bi2Se3 (R-3m): formation enthalpy -33.45 kcal/mol (298 K, thermochemical measurement).", "Measured on Bi2Se3 (R-3m): formation enthalpy -33.45 kcal/mol, or -0.2901 eV/atom (298 K, thermochemical measurement).", "Measured on Bi2Se3 (R-3m): optical gap 0.29 eV (295 K, onset of interband absorption in infrared transmittance).", "Measured: volume 28.11 Å³/atom (diffraction)."], "notes_on_the_results": {"notes": ["DFT reaches this structure both by itself and after a learned potential has taken the relaxation's first steps. No distortion of lower symmetry was looked for, except any that an order of spins or orbitals brings, so the crystal may be unstable against one.", "Through its 6 Se, Bi1 shares edges with 8 Bi, and corners with 6 Bi (Bi–Se–Bi 99 to 171°). Through its 7 Se, Bi2 shares faces with 2 Bi, edges with 6 Bi, and corners with 6 Bi.", "The strongest bonds, judged by their lengths, form layers, and the shortest contact between those is Se–Se at 3.46 Å.", "The crystal lies 11 meV per atom above another structure of this formula, a measured one (COD 9011965) in space group R-3m. That structure has a formation energy of −0.439 eV per atom and 29.1 Å³ per atom, and is listed with 5 atoms in its primitive cell. On its own mesh of k-points, that structure's gap is 0.6 eV in r²SCAN+rVV10 (a full calculation, which looks between those k-points, may find it up to 1 eV narrower, or closed).", "No moments survive from a start with parallel spins.", "The band gap is direct, at a point near k = (0, 0, 0.21). Here k is in the reciprocal axes of the conventional cell.", "Its band edges weren't searched for again with spin–orbit coupling, so its gap with that may be too wide."]}, "run_times": {"relaxation_and_ground_state": ["r²SCAN+rVV10 single point, 3 runs (20 atoms): from 14 s (12 k-points) to 40 s (20 k-points, spin-polarised) on 4 vCPUs (AMD EPYC), summing to 89 s.", "r²SCAN+rVV10 relaxation, 4 runs (20 atoms): from 13 s (12 k-points, 5 steps) to 17 s (20 k-points, 8 steps) on 16 vCPUs (AMD EPYC), summing to 60 s.", "r²SCAN+rVV10 single point with band energies, 4 runs (20 atoms, 20 k-points): from 13 s (bands at 22 k-points) to 21 s (bands at 45 k-points) on 16 vCPUs, summing to 68 s.", "r²SCAN+rVV10+SOC single point with band energies (20 atoms, 12 k-points, bands at 15 k-points): 31 s on 16 vCPUs (AMD EPYC).", "Together these used 48 vCPU-minutes."]}}